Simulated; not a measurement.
{"formula": "C16H6F10N2", "space_group": "P-1", "property": "relaxed structure and formation energy", "method": {"name": "r²SCAN+rVV10", "program": "dft", "known_error": "On molecular and organic crystals with hydrogen in our tests, none with a Hubbard U, it put 14 formation energies 0.1 eV per atom below their measured enthalpies, and made volumes 5% too small, on average. Its competing phases and elements may have used any of our builds. Put on one zero, their energies agreed within 0.13 meV per atom in nine of ten, but about one magnetic run in fifty ended in another state."}, "notes": ["The hull is built from a list of measured and predicted phases of these elements, in the same method. Most of those were relaxed by a learned potential and then loosely by DFT, which in a few left the potential's cell as it was.", "The cohesive energy is relative to free atoms, and not to free molecules.", "An organic compound can lie far above the hull and still keep, since its bonds change only over high barriers.", "The groups are judged by their atoms' distances, and leave out bonds to metals.", "A label such as C1 counts that element's sites, in the structure's order.", "The formation energy is relative to graphite, H₂ molecules, N₂ molecules and F₂ molecules.", "Our list of phases has no other structure of this formula, so none was compared.", "In a crystal of molecules, the gap in r²SCAN+rVV10 was typically 35 to 45% narrower than by G₀W₀ in our tests."], "structure": {"cell": {"a": 6.114, "b": 7.449, "c": 8.252, "alpha": 91.69, "beta": 107.78, "gamma": 98.97}, "sites": [["C", "2i", 0.0033, 0.4321, 0.0651], ["C", "2i", 0.1966, 0.8312, 0.8623], ["C", "2i", 0.2095, 0.4574, 0.2219], ["C", "2i", 0.2053, 0.7945, 0.6973], ["C", "2i", 0.2418, 0.015, 0.9227], ["C", "2i", 0.2524, 0.9332, 0.5977], ["C", "2i", 0.2827, 0.1545, 0.8234], ["C", "2i", 0.2894, 0.1137, 0.6603], ["H", "2i", 0.2154, 0.3345, 0.2896], ["H", "2i", 0.2025, 0.5701, 0.307], ["H", "2i", 0.3689, 0.4938, 0.1886], ["N", "2i", 0.1714, 0.6994, 0.9735], ["F", "2i", 0.1743, 0.6222, 0.6335], ["F", "2i", 0.2415, 0.0584, 0.0808], ["F", "2i", 0.2583, 0.8938, 0.4403], ["F", "2i", 0.3131, 0.3277, 0.8831], ["F", "2i", 0.3273, 0.2476, 0.5637]], "relaxed_in": "r²SCAN+rVV10", "before_relaxation": {"source": "a measured one from the Crystallography Open Database", "space_group": "P-1", "cell": {"a": 6.383, "b": 7.723, "c": 8.273, "alpha": 91.79, "beta": 107.64, "gamma": 103.1}, "sites": [["C", "2i", 0.0015, 0.4332, 0.0635], ["C", "2i", 0.2027, 0.825, 0.8596], ["C", "2i", 0.2073, 0.4569, 0.2152], ["C", "2i", 0.2143, 0.7891, 0.697], ["C", "2i", 0.2387, 0.0045, 0.9173], ["C", "2i", 0.2529, 0.923, 0.5953], ["C", "2i", 0.2729, 0.1383, 0.8152], ["C", "2i", 0.2808, 0.0993, 0.6553], ["H", "2i", 0.21, 0.354, 0.271], ["H", "2i", 0.213, 0.554, 0.311], ["H", "2i", 0.349, 0.485, 0.183], ["N", "2i", 0.1814, 0.6942, 0.9723], ["F", "2i", 0.1896, 0.6198, 0.6375], ["F", "2i", 0.2352, 0.0474, 0.0743], ["F", "2i", 0.2598, 0.8838, 0.4389], ["F", "2i", 0.2946, 0.309, 0.8721], ["F", "2i", 0.313, 0.2289, 0.555]]}}, "values": {"formation_energy_eV_per_atom": -0.543, "energy_above_hull_meV_per_atom": 363, "cohesive_energy_eV_per_atom": 5.13, "band_gap_eV": 2.53, "gap_is_direct": false, "least_direct_gap_eV": 2.62, "density_g_per_cm3": 1.96, "volume_Å3_per_atom": 10.36, "magnetic_order": "none", "covalent_groups_of_non_metals_per_formula_unit": {"C16H6F10N2": 1}, "dimensions_of_bonding": 0, "is_polar": false, "nearest_neighbours_Å": {"C–H": 1.09, "C–N": 1.28, "C–F": 1.33}, "neighbours": {"C1 and C2": "1 N at 1.28 to 1.39 Å and 2 C at 1.40 to 1.49 Å", "C3": "3 H at 1.09 Å and 1 C at 1.49 Å", "C4, C5, C6, C7 and C8": "1 F at 1.33 to 1.34 Å and 2 C at 1.38 to 1.40 Å", "H1, H2 and H3": "1 C at 1.09 Å", "N": "2 C at 1.28 and 1.39 Å (122° apart)", "F1, F2, F3, F4 and F5": "1 C at 1.33 to 1.34 Å"}, "lowest_mixture_of_other_formulas": [{"formula": "C", "share_of_atoms": 0.422}, {"formula": "NH4(HF)3F", "space_group": "R3c", "share_of_atoms": 0.302, "formation_energy_eV_per_atom": -1.365, "structure_is_from": "the Materials Project"}, {"formula": "CF4", "space_group": "C2/c", "share_of_atoms": 0.242, "formation_energy_eV_per_atom": -2.036, "structure_is_from": "the Materials Project"}, {"formula": "N2", "space_group": "P4_2/mnm", "share_of_atoms": 0.034, "formation_energy_eV_per_atom": -0.047, "structure_is_from": "the Materials Project"}], "energy_above_that_mixture_meV_per_atom": 363}, "measured": ["Measured at 153 K: a = 6.383 Å, b = 7.723 Å, c = 8.273 Å, α = 91.79°, β = 107.64° and γ = 103.10° (Gordon et al., Chemical Communications, 2002; COD 7114069). The relaxed volume is 6.4% smaller. In the measured cell, the relaxed fractional coordinates put every atom but H within 0.17 Å of its measured place, and every H within 0.22 Å. A measured place of H is often rough, above all where it was found with X-rays, which hardly see H and put it too near the atom that it is bonded to.", "Measured: volume 11.07 Å³/atom (153 K, diffraction)."], "notes_on_the_results": {"notes": ["DFT reaches this structure both by itself and after a learned potential has taken the relaxation's first steps. No distortion of lower symmetry was looked for, except any that an order of spins or orbitals brings, so the crystal may be unstable against one.", "Its volume ends 6% smaller than in the measured structure from which it began. The calculation leaves out thermal and zero-point expansion.", "The strongest bonds, judged by their lengths, form separate C₁₆H₆N₂F₁₀ groups, and the shortest contact between those is H–F at 2.30 Å. Between atoms other than H it is F–F at 2.82 Å.", "No moments survive from a start with parallel spins.", "The band gap is indirect, from the zone-boundary point k = (0.5, 0, −0.5) to a point near k = (−0.08, 0.05, 0.29). The least direct gap lies at the zone-boundary point k = (0.5, 0, −0.5). Here k is in the reciprocal axes of the conventional cell."]}, "run_times": {"relaxation_and_ground_state": ["The learned potential PET-MAD, first guess at the structure, which DFT may not use (34 atoms): 32 s on 4 vCPUs (AMD EPYC).", "r²SCAN+rVV10 single point, 2 runs (34 atoms, spin-polarised): 11 s (24 k-points) and 13 s (32 k-points) on 16 vCPUs (AMD EPYC).", "r²SCAN+rVV10 relaxation, 5 runs (34 atoms): from 6 s (18 k-points, 2 steps) to 21 s (24 k-points, 13 steps) on 16 vCPUs (AMD EPYC), summing to 69 s.", "r²SCAN+rVV10 single point with band energies, 3 runs (34 atoms, 36 k-points): from 11 s (bands at 15 k-points) to 19 s (bands at 144 k-points) on 16 vCPUs (AMD EPYC), summing to 42 s.", "Together these used 38 vCPU-minutes."]}}